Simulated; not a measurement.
{"formula": "BeTe", "space_group": "F-43m", "property": "an insulator's quasiparticle gap, as photoemission measures it", "method": {"name": "a repeat of G₀W₀, starting from the crystal as relaxed in r²SCAN", "program": "VASP 6.6.1", "settings": {"start": "r²SCAN"}, "as_run": ["G₀W₀ was repeated only on a coarser k-mesh and with the smaller bases, with no estimate of the repeat's own error. The corrections for finer meshes and for the largest basis are our DFT code's in both results, and are unchecked."], "by_quantity": ["band gap, least direct gap: G₀W₀ from r²SCAN"], "the_first_calculation_in_general": "One step of many-body perturbation theory corrects a starting functional's band edges for screened exchange and correlation. Excitons, phonons and spin–orbit coupling, which usually lower absorption edges, are left out. Started from r²SCAN it averaged 0.1 eV above 24 simple solids' measured gaps, and started from HSE06 0.3, scattering by 0.2. From r²SCAN, shallow filled d levels left gaps too narrow, by 1.4 eV in CuCl and 0.5 in ZnO, probably partly because our basis is incomplete. Our DFT code calculates the quasiparticle levels. Our own scripts extrapolate them in plane waves and k-points, interpolate the corrections onto the crystal's denser bands, and for heavy atoms may estimate spin–orbit coupling from its effect in r²SCAN."}, "notes": ["VASP repeated G₀W₀ from r²SCAN on the ground state's structure, with its own PAW files, on 64 k-points. VASP also repeated the runs that extrapolate the basis, up to a cutoff of 400 eV in the screening, on a coarse mesh. The corrections for finer meshes and higher cutoffs are our DFT code's."], "caution": "Some of these results are doubtful; see the notes after them.", "values": {"band_gap_by_G₀W₀_from_r²SCAN_in_eV": 3.22, "least_direct_gap_by_G₀W₀_from_r²SCAN_in_eV": 5.04, "excess_of_the_least_direct_gap_over_the_band_gap_by_G₀W₀_from_r²SCAN_in_eV": 1.81}, "structure": {"cell": {"a": 5.658}, "sites": [["Be", "4a", 0, 0, 0], ["Te", "4c", 0.25, 0.25, 0.25]], "relaxed_in": "r²SCAN", "starting_structure": "a calculated one from the Materials Project"}, "notes_on_the_results": {"notes": ["Band gap by G₀W₀: 3.22 eV with VASP's runs in place of those of our DFT code, against 3.26 from our DFT code alone. The least direct gap is 5.04 eV, against 5.07.", "G₀W₀ was repeated only on a coarser k-mesh and with the smaller bases, with no estimate of the repeat's own error. The corrections for finer meshes and for the largest basis are our DFT code's in both results, and are unchecked."]}, "run_times": {"this_calculation": ["VASP, G₀W₀@r²SCAN quasiparticle energies with their ground state, 4 runs (2 atoms): from 18 s (2×2×2 k-mesh, 112 bands, 100 eV screening cutoff) to 1.9 min (2×2×2 k-mesh, 832 bands, 400 eV screening cutoff) on 16 vCPUs, summing to 3.5 min."]}}